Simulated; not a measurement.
{"formula": "ScFe2Ge2", "space_group": "Pbcm", "property": "magnetic ordering temperature, exchange couplings and magnons", "method": {"name": "r²SCAN linear response, with a classical Monte Carlo", "program": "The DFT code and UppASD 6.0.2"}, "notes": ["The spins are turned slightly, with all the electrons free to relax, and the energy is mapped on E = −Σ J e·e over pairs of unit vectors, so a positive J favours parallel spins.", "The Curie–Weiss temperature is much rougher than an ordering temperature, and can have the wrong sign where couplings compete.", "A coupling's neighbours are the number of such pairs that an atom of its first site has, on average.", "An element's sites are numbered as they come in the structure.", "The remaining notes are on the crystal's structure and ground state.", "r²SCAN puts the magnetic metals Cr, Fe and Co too low in energy beside many of their compounds, so one that has been made can seem unstable, most of all where that element is among its competing phases.", "r²SCAN can choose the wrong magnetic order, or give one to a crystal that really has none."], "caution": "Some of these results are doubtful; see the notes after them.", "values": {"neel_temperature_K": 830, "mean_field_temperature_K": 1540, "curie_weiss_temperature_K": -78, "model_keeps_the_order": true, "magnon_bandwidth_meV": 657, "fastest_magnon_speed_km_per_s": 92, "slowest_magnon_speed_km_per_s": 73, "mean_spins_with_what_they_induce_μB": {"Fe1": 2.22, "Fe2": 1.17}, "chief_couplings": [{"pair": "Fe1–Fe1", "distance_Å": 2.61, "neighbours": 2, "spins": "parallel", "J_meV": 129.4}, {"pair": "Fe1–Fe1", "distance_Å": 4.04, "neighbours": 2, "spins": "opposed", "J_meV": -56.8}, {"pair": "Fe1–Fe2", "distance_Å": 3.11, "neighbours": 2, "spins": "parallel", "J_meV": 10.2}, {"pair": "Fe1–Fe2", "distance_Å": 4.41, "neighbours": 2, "spins": "opposed", "J_meV": -14.9}, {"pair": "Fe2–Fe2", "distance_Å": 3.14, "neighbours": 2, "spins": "opposed", "J_meV": -22.5}, {"pair": "Fe2–Fe2", "distance_Å": 4.02, "neighbours": 2, "spins": "opposed", "J_meV": -50.9}, {"pair": "Fe2–Fe2", "distance_Å": 4.31, "neighbours": 2, "spins": "parallel", "J_meV": -33.0}, {"pair": "Fe2–Fe2", "distance_Å": 4.62, "neighbours": 2, "spins": "parallel", "J_meV": -12.9}]}, "structure": {"cell": {"a": 7.666, "b": 7.253, "c": 5.211}, "sites": [["Sc", "4d", 0.2451, 0.0939, 0.25], ["Fe", "4c", 0.6158, 0.25, 0], ["Fe", "4d", 0.1135, 0.4867, 0.25], ["Ge", "4c", 0.9505, 0.25, 0], ["Ge", "4d", 0.4134, 0.442, 0.25]], "relaxed_in": "r²SCAN", "starting_structure": "a guess, made by putting other elements into another crystal's structure, and relaxing or resizing it with learned potentials"}, "ground_state": {"method": "r²SCAN", "program": "dft", "energy_above_hull_meV_per_atom": 42, "magnetic_order": "antiferromagnetic"}, "notes_on_the_results": {"notes": ["In this calculation it is an insulator, with a gap of 0.15 eV. That is judged on a k-mesh, between whose points so narrow a gap may close.", "All of one atom's couplings add up to: Fe1 +449, Fe2 +130 meV. In such a sum each counts as positive where it favours this order. The model fades them out between 7 and 14 Å, and each sum is of the faded ones, though the chief couplings are given whole. In the model, parallel spins lie 213 meV per spin above this order, with the structure held.", "In the model this order is stable against every small turn, so no spiral, canting or other order lies lower.", "Near its ordering temperature its more weakly coupled spins have lost most of their order, which loosens the ties among the rest. So that temperature is from a second Monte Carlo, on a larger sample that is shaped for the stiffness left there. It is only an estimate, and may be the temperature at which the order spreads across one of that sample's layers.", "The magnons are from linear spin-wave theory without anisotropy. The highest magnons lie above this calculation's gap of about 0.15 eV, though the theory assumes that they lie far below the electrons' own excitations. So their bandwidth may be far too high.", "The response is on a k-mesh of 128 points, with a smearing of 0.05 eV. The DFT code warned that this smearing is too wide for a gap on that mesh, so the couplings may be far from those at 0 K.", "With the same couplings, quantum spins that all had one S would have mean-field and Curie–Weiss temperatures (S + 1)/S times as large as these classical ones. But the model's moments differ in size, and if the real spins do too, no such factor holds.", "For Cr, Mn, Fe and Ni, r²SCAN's couplings are usually too strong (judging by Alaei et al., arXiv:2504.15764). Classical spins order too low, which partly hides that in the temperature.", "The remaining notes are on the crystal's structure and ground state.", "Another structure of this formula, one built by analogy with a form of YFe₂Ge₂, in space group I4/mmm, lies 22 meV per atom below the crystal.", "Calculated moments can open a gap as narrow as this crystal's in one that is really a metal, as r²SCAN's do in TaSe₂, though a real gap may also be wider."]}, "run_times": {"this_property": ["r²SCAN single point (20 atoms, 54 k-points, spin-polarised, light settings): 65 s on 4 vCPUs (Intel Xeon).", "r²SCAN single point with exchange couplings (20 atoms, 128 k-points, spin-polarised): 19 min on 16 vCPUs (Intel Xeon).", "UppASD, classical Heisenberg Monte Carlo temperature scan with the model's ground state and spin waves (8 spins and 1,268 couplings per cell, supercells of some thousands of spins): 3.8 min on 2 vCPUs (AMD EPYC).", "UppASD, classical Heisenberg Monte Carlo temperature scan on a larger sample (a supercell of some tens of thousands of spins): 12 min on 4 vCPUs (AMD EPYC).", "Together these used 6.2 vCPU-hours."]}}